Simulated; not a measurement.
{"formula": "Ba2GeTe4", "space_group": "Ama2", "property": "Bader charges", "method": {"name": "r²SCAN+rVV10, with Bader's analysis of the density", "program": "our DFT code", "known_error": "In our tests on over 100 crystals, our DFT code's and VASP's mean charges of an element differed by 0.01 e in the median, and by about 0.3 e at most, in perchlorates, where our DFT code's match a calculation with all the electrons."}, "notes": ["Sites are numbered by element in the order of the structure's list, and are given only where an element's atoms differ by 0.05 e or more.", "A Bader charge is not an oxidation state: in a salt it's usually smaller, and in an alloy it also counts how the atoms share the space.", "Our own script averages the atoms' charges, and gives any maximum of the density on a bond between two like atoms of a non-metal or metalloid to those atoms.", "The values leave out spin–orbit coupling.", "The remaining notes are on the crystal's structure and ground state.", "Without spin–orbit coupling, a narrow gap in r²SCAN+rVV10 of a compound of Sb, Te, Hg or Tl can be too wide as well as too narrow.", "With spin–orbit coupling a gap in r²SCAN+rVV10 is usually too narrow, so it needn't be nearer the real one than the gap without."], "values": {"mean_charges_e": {"Ba": 1.42, "Ge": 0.44, "Te": -0.82}, "charges_of_unlike_sites_e": {"Te1": -0.8, "Te2": -0.88, "Te3": -0.8}, "mean_basin_volumes_Å3": {"Ba": 29.6, "Ge": 19.8, "Te": 47.7}}, "structure": {"cell": {"a": 11.383, "b": 11.529, "c": 8.26}, "sites": [["Ba", "4a", 0, 0, 0], ["Ba", "4b", 0.25, 0.1984, 0.4372], ["Ge", "4b", 0.25, 0.2781, 0.9632], ["Te", "4b", 0.25, 0.0798, 0.8104], ["Te", "4b", 0.25, 0.4317, 0.7321], ["Te", "8c", 0.0583, 0.2922, 0.1345]], "relaxed_in": "r²SCAN+rVV10", "starting_structure": "a calculated one, made by putting other elements into a structure from the Materials Project or the Crystallography Open Database and relaxing it with the learned potential PET-OMat"}, "ground_state": {"method": "r²SCAN+rVV10", "program": "our DFT code", "energy_above_hull_meV_per_atom": 37, "magnetic_order": "none"}, "run_times": {"this_property": ["Our DFT code, r²SCAN+rVV10 single point with Bader charges (14 atoms, 96 k-points): 30 s on 16 vCPUs (AMD EPYC)."]}}